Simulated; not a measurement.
{"formula": "KCoUSe3", "space_group": "Cmcm", "property": "lattice thermal conductivity", "of": {"temperature_K": 600}, "method": {"name": "the phonons' Boltzmann equation with three-phonon, four-phonon and isotope scattering but none by spins, and wave-like tunnelling between branches, on forces from r²SCAN+rVV10", "program": "The DFT code, phono3py 4.13 and FourPhonon 1.3, with our own scripts for the force constants", "known_error": "In our tests near 300 K, some in PBEsol, crystals that were too anharmonic for this method or had imaginary modes came out at 0.3 to 4 times the measured value."}, "notes": ["The crystal is taken as perfectly ordered, and any mixing of its elements on one kind of site, as in a solid solution, would usually lower the conductivity, and greatly if their masses differ widely.", "An element's sites are numbered in the order in which the structure lists them.", "Wavevectors q are in the reciprocal axes of the conventional cell. After ≡ comes the shortest equivalent one.", "The vibrations are calculated without spin–orbit coupling, which can shift them with such heavy atoms.", "The remaining notes are on the crystal's structure and ground state.", "A partly filled 5f shell has several states in r²SCAN, and a calculation can end in one that is up to 0.1 eV per atom above the lowest, with another gap and another ranking of the magnetic orders.", "The ground state's moments on uranium are the spins alone, without the orbital moments that spin–orbit coupling brings. The real moments on uranium, and their order, may be quite different, or they may vanish.", "r²SCAN puts the filled 5f levels of uranium too high and the empty ones too low, so the real gap may be much wider than r²SCAN's.", "r²SCAN+rVV10 can choose the wrong magnetic order, or give one to a crystal that really has none."], "caution": "Some of these results are doubtful; see the notes after them.", "values": {"conductivity_W_per_m_K": null}, "structure": {"cell": {"a": 4.042, "b": 14.438, "c": 10.686}, "sites": [["K", "4c", 0, 0.2605, 0.25], ["Co", "4c", 0, 0.5411, 0.25], ["U", "4a", 0, 0, 0], ["Se", "4c", 0, 0.9373, 0.25], ["Se", "8f", 0, 0.3674, 0.563]], "relaxed_in": "r²SCAN+rVV10", "starting_structure": "a calculated one from the Alexandria database"}, "ground_state": {"method": "r²SCAN+rVV10", "program": "dft", "energy_above_hull_meV_per_atom": 0, "magnetic_order": "antiferromagnetic"}, "notes_on_the_results": {"notes": ["The conductivity isn't settled, since in displacements as large as thermal motion's at 600 K the cubic forces are 30.9% of the harmonic ones, and we trust force constants of the lattice at rest only up to 30%. Its phonons' widths are on average 5.1% of their frequencies. The fitted force constants give no imaginary phonon.", "The solution itself came to 1.05 W/(m K), as a mean over directions. That and the figures below may be far off, and count as no values. In our tests, crystals that were too anharmonic mostly came out at 0.4 to 0.9 times their measured conductivities, but CuI at 4 times. The force constants were fitted to the forces in 58 randomly displaced supercells, with Born charges found by perturbation theory with PBEsol+U, on the crystal as relaxed in that, with a U of 3.32 eV on Co and 4 eV on uranium.", "By direction, the solution came to 1.50 W/(m K) along a, 0.37 along b and 1.29 along c.", "The forces are those of the antiferromagnetic state that was calculated, at 0 K. Its spins then have less symmetry than the crystal, so the fit averages the force constants over their domains, and misses the harmonic forces by 2.3%. Heat that the spins carry is left out, and so is their scattering of phonons. That scattering would lower the lattice's part, above all where the spins are disordered. In our test at 300 K, MnF₂, MnO and MnTe, and NiO and Fe₂O₃ with a U, came out at 0.7 to 1.4 times their measured conductivities, but Cr₂O₃ at 3.4 times.", "The heat capacity is 1.58 MJ/(m³ K). In displacements as large as classical thermal motion's, the cubic forces are 31% of the harmonic ones. The strongest bonds set that figure, which says little of a loosely held atom. Over all the modes, most of which carry little heat, the phonons' widths are on average 5.1% of their frequencies, and would be 3.0% without four-phonon scattering. Four-phonon collisions make 18% of the scattering of those that carry the heat.", "Half of the heat is carried by phonons below 39 cm⁻¹, and nine tenths below 112, in a spectrum that reaches 235. Half is carried by free paths of over 8.7 nm, in modes that hold 2.0% of the heat capacity. Half is carried by phonons that are faster than 1.6 km/s, and half by those that live longer than 4.8 ps. These medians follow whichever modes still carry the heat, so more scattering can raise them. Those figures are of the mean over directions. In the worst one, half of the heat is carried by modes that hold 0.19% of the heat capacity, and the carriers' velocities have a median component that way of 1.1 km/s, and their lifetimes a median of 11 ps. In the best, those are 1.5%, 1.3 km/s and 4.9 ps.", "By frequency, in steps of 20 cm⁻¹ from zero, the shares of the heat are 18, 32, 25, 8, 4, 4, 2 and 2%, with 4% above 160. By branch, counted from the lowest at each wavevector, the first 6 carry 16, 22, 22, 6, 11 and 3%, and the other 30 together 19%.", "These are the 8 modes with the largest shares of the heat on this mesh of 750 wavevectors, each with its number of equivalent wavevectors, its frequency, speed and lifetime, and their joint share: branch 3 at q = (1/15, 0, 0), ×2, 19 cm⁻¹, 3.4 km/s, 41 ps, 3.4%; branch 3 at q = (0, 0, 1/5), ×2, 25 cm⁻¹, 3.6 km/s, 20 ps, 2.2%; branch 2 at q = (1/15, 0, 1/5), ×4, 20 cm⁻¹, 2.5 km/s, 27 ps, 2.2%; branch 3 at q = (0, 1/5, 1/5), ×4, 26 cm⁻¹, 3.4 km/s, 14 ps, 2.1%; branch 3 at q = (1/15, 0, 1/5), ×4, 29 cm⁻¹, 3.3 km/s, 12 ps, 1.7%; branch 2 at q = (1/15, 0, 0), ×2, 11 cm⁻¹, 2.0 km/s, 59 ps, 1.7%; branch 3 at q = (1/15, 1/5, 1/5), ×8, 30 cm⁻¹, 3.0 km/s, 7.8 ps, 1.6%; branch 2 at q = (0, 0, 1/5), ×2, 11 cm⁻¹, 1.8 km/s, 48 ps, 1.3%. The modes nearest Γ also stand for the longer waves that the mesh misses, so their shares, and those of the lowest frequencies, depend on the mesh. The four-phonon rates are sampled at random, so the lifetime and share of a mode that is scattered mostly that way can be far off.", "It would be 23% higher without four-phonon scattering, 1% higher with one isotope of each element, and 2% lower by relaxation times, which treat every collision as resisting the flow. Tunnelling between modes gives 12% of it, or 0.12 W/(m K), which is left out of the shares of the heat above. Our own correction for the longest sound waves, which phono3py's mesh samples poorly, gives 9% of the conductivity. In grains of 100 nm, whose walls scatter every phonon, it is 0.90 W/(m K), or 86% as much. That includes 0.12 W/(m K) of tunnelling, which was calculated again with the walls' scattering added to the modes' widths. Of the heat in those grains, tunnelling aside, half is carried below 45 cm⁻¹ and nine tenths below 122, and the lowest three branches carry 55%. With tunnelling, the conductivity within such a grain is 1.27 W/(m K) along a, 0.31 along b and 1.12 along c. Tunnelling isn't calculated again for the mean values without four-phonon scattering and with one isotope of each element, but is held at 0.12 W/(m K).", "By the fitted force constants, the lowest optical mode at Γ is 40 cm⁻¹, with 54% of its kinetic energy on U, 34% on Se (29% on Se2) and 12% on K; and the lowest mode of the waves that double the cell, at the zone-boundary point q = (1, 0, 0) ≡ (0, 1, 0), is 16 cm⁻¹, moving the atoms mostly along c, with 47% of its kinetic energy on U and 40% on Se (27% on Se2 and 13% on Se1). Under 40 cm⁻¹ the fit can be off by tens of cm⁻¹, and can hide a weak instability. A mode can be low because its atoms are heavy, so these shares needn't show which atom is held most loosely.", "At 600 K its phonons are strongly damped. Heat then also shifts their frequencies, which is left out, and can change the value by a third or more.", "Its stability wasn't tested further by a spectrum from frozen waves.", "The remaining notes are on the crystal's structure and ground state.", "In its magnetic order, a distortion shifts atoms by up to 0.02 Å, which is averaged out in the structure that is given.", "The ground state's band edges weren't searched for again with spin–orbit coupling, so its gap with that may be too wide."]}, "run_times": {"this_property": ["Drawing of randomly displaced supercells: 2 s on 4 vCPUs (Intel Xeon).", "r²SCAN+rVV10 single point, 60 runs (spin-polarised): from 2.4 min (120 atoms, 2 k-points) to 32 min (120 atoms, 4 k-points) on 16 vCPUs, summing to 10 h.", "r²SCAN+rVV10 single point, 2 runs (120 atoms, 9 k-points, spin-polarised): 24 to 25 min each on 32 vCPUs (Intel Xeon).", "PBEsol+U single point, with its SCF unconverged (24 atoms, 20 k-points, spin-polarised): 7.8 min on 4 vCPUs (Intel Xeon).", "PBEsol+U single point, with its SCF unconverged (24 atoms, 60 k-points, spin-polarised): 7.2 min on 16 vCPUs (Intel Xeon).", "PBEsol+U single point (24 atoms, 20 k-points, spin-polarised): 2.6 min on 16 vCPUs (AMD EPYC).", "PBEsol+U single point, 3 runs (24 atoms, spin-polarised): from 49 s (8 k-points, light settings) to 2.5 min (20 k-points) on 4 vCPUs (Intel Xeon), summing to 4.4 min.", "PBEsol+U single point (24 atoms, 60 k-points, spin-polarised): 13 min on 32 vCPUs (Intel Xeon).", "PBEsol+U search for the lowest filling of the orbitals, 2 runs (24 atoms, 4 k-points, spin-polarised, light settings): 13 to 20 min each on 4 vCPUs (Intel Xeon).", "PBEsol+U relaxation (24 atoms, 20 k-points, spin-polarised, 6 steps): 5.8 min on 16 vCPUs (Intel Xeon).", "PBEsol+U single point with band energies, 3 runs (24 atoms, 60 k-points, spin-polarised): from 1.8 min (bands at 20 k-points) to 2.7 min (bands at 69 k-points) on 16 vCPUs (Intel Xeon), summing to 7.2 min.", "PBEsol+U DFPT permittivity and Born charges with their ground state (24 atoms, 40 k-points, 192-point k-mesh for the field's response in a reduced basis, spin-polarised): 26 min on 32 vCPUs (AMD EPYC).", "phono3py and FourPhonon, phonon Boltzmann transport with three-phonon scattering and randomly sampled four-phonon processes, after a fit of force constants to given forces (12 atoms, 750 three-phonon q-points): 4.2 min on 16 vCPUs (Intel Xeon).", "Together these used 221 vCPU-hours."]}}